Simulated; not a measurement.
{"formula": "Sn3Se2I2", "space_group": "C2/m", "property": "effective masses", "method": {"name": "r²SCAN+rVV10 without spin–orbit coupling or phonons, as the bare bands' conductivity masses, averaged over each edge's carriers at 300 K", "program": "The DFT code and BoltzTraP2 26.3.1", "known_error": "In our tests against HSE06 with spin–orbit coupling, r²SCAN's mean masses were 8% off for the electrons of 12 semiconductors and 13% off for the holes of nine, which were mostly too light."}, "notes": ["A carrier's mass is the harmonic mean over directions.", "The distance to the next band is the least at one k-point, among the states within 0.1 eV of the edge.", "Spin–orbit coupling on its heavy atoms can change the masses markedly.", "Coordinates of k are in the reciprocal axes of the conventional cell."], "caution": "The crystal's structure or ground state is in some doubt; see the notes after the results.", "values": {"electron_mass_mₑ": 0.34, "electron_masses_by_direction_mₑ": {"along b": 0.2, "at 10° from the normal to the bc plane": 0.39, "at 10° from c": 0.82}, "electron_density_of_states_mass_mₑ": 0.53, "effective_density_of_conduction_states_at_300_K_per_cm3": 9.7e+18, "conduction_bottom_at": "near k = (0.9, 0, 0.05)", "distance_to_the_next_conduction_band_eV": 0.52, "hole_mass_mₑ": 0.27, "hole_masses_by_direction_mₑ": {"along b": 0.14, "at 12° from the normal to the ab plane": 0.37, "at 12° from a": 0.88}, "hole_density_of_states_mass_mₑ": 0.47, "effective_density_of_valence_states_at_300_K_per_cm3": 8.1e+18, "valence_top_at": "near k = (0.9, 0, 0.05)", "distance_to_the_next_valence_band_eV": 0.91}, "structure": {"cell": {"a": 14.021, "b": 4.296, "c": 8.034, "beta": 98.71}, "sites": [["Sn", "2a", 0, 0, 0], ["Sn", "4i", 0.2465, 0, 0.7815], ["Se", "4i", 0.3678, 0, 0.0893], ["I", "4i", 0.1127, 0, 0.3682]], "relaxed_in": "r²SCAN+rVV10", "starting_structure": "a calculated one from the Alexandria database"}, "ground_state": {"method": "r²SCAN+rVV10", "program": "dft", "energy_above_hull_meV_per_atom": 44, "magnetic_order": "none"}, "notes_on_the_results": {"notes": ["The remaining notes are on the crystal's structure and ground state.", "At its size, the gap in r²SCAN+rVV10 is typically 20 to 40% too narrow, by our tests, and can be under half the real one."]}, "run_times": {"this_property": ["r²SCAN+rVV10 single point with band energies, 6 runs (7 atoms, 96 k-points): from 9 s (bands at 58 k-points) to 25 s (bands at 320 k-points) on 16 vCPUs (Intel Xeon), summing to 90 s.", "r²SCAN+rVV10 single point with band energies (7 atoms, 96 k-points, bands at 2 k-points): 17 s on 4 vCPUs (Intel Xeon).", "BoltzTraP2, band interpolation and Boltzmann transport (7 atoms, 2 bands, 688 irreducible k-points): 20 s on 4 vCPUs (AMD EPYC).", "Together these used 26 vCPU-minutes."]}}